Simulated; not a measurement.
{"material": "amorphous SiO₂/largely crystalline HfO₂ with an oxide layer of 50% Ba and 50% P", "family": "dipole layers between amorphous silica and largely crystalline hafnia", "design": {"dopant": "P", "codopant": "Ba", "share": 50}, "added_cations_1e14_per_cm2": {"Ba": 3.63, "P": 3.63}, "method": "Learned potentials made this structure. NEP89 quenched the two films, and PET-MAD relaxed them, and then, with every mass set to 25 u, melted the middle of the stack at 5000 K, held it at 3200 K for 4.5 ps, cooled it to 1400 K in 9 ps and then to 100 K, and relaxed it. r²SCAN at 500 eV (PAW, Γ point, dipole correction) then relaxed it for up to 12 steps, towards 0.12 eV/Å. Atoms tagged 0 stayed where the potentials put them, and those tagged 2 moved as one body. The undoped stacks' and crystalline oxides' values were calculated beforehand in the DFT code, with the same PAW files. A threshold shift is the vacuum step of a blank, which is the same stack with a layer of HfO₂, less this stack's. In trials with P alone, no chain of bonds joined the silica to the hafnia in 3 of 16 cells. The shift of such a cell is that of two separate faces with the oxide between them, and not of a bonded gate stack.", "check_against_measurements": "This method missed its check: for six elements, differences between mean shifts were 0.32 V off, where 0.25 was allowed and predicting no change gives 0.44. That supports a large change's direction, and not its size. The other quantities are unchecked. No measured shift was compared for Ba. No measured shift was compared for P.", "limits": "There is no silicon channel, gate metal or fixed charge, and the layer was put at the interface by hand. The potentials have no explicit long-range electrostatics. PET-MAD's energies favour large dipoles more than r²SCAN's do, so it probably exaggerates differences between layers. The slab's free faces can set its gap. The melt's height is fixed by an assumed volume for each oxide, which the added thickness mostly repeats.", "note": "This is one small glass. Its step scatters from glass to glass by 0.6 to 1.2 V, depending on the layer, so only the mean of many is a prediction. A state's shares are as the DFT code divides it among the atoms, and another division would give other shares.", "zero_of_the_shifts": "The blank only adds HfO₂ to HfO₂, which should shift nothing, yet its vacuum step lies 0.26 ± 0.05 V from that of the stack with no layer, for an unknown cause. So the zero of these shifts is unsure by about that much, and those from the blank were mostly more negative than the measured ones.", "threshold_shift_of_all_cells_V": {"mean": -0.84, "standard_error": 0.082, "cells": 128, "mean_from_the_stack_with_no_layer": -0.575}, "r2SCAN": {"vacuum_step_hafnia_less_silica_eV": -0.347, "slab_gap_eV": 4.081, "highest_filled_state_shares": {"O": 0.96, "Si": 0.0, "Hf": 0.03, "P": 0.0, "Ba": 0.01}, "lowest_empty_state_shares": {"O": 0.46, "Si": 0.05, "Hf": 0.48, "P": 0.0, "Ba": 0.01}, "threshold_shift_V": -0.387, "largest_force_left_eV_per_angstrom": 0.54, "dopants": {"Ba": {"effective_coordination_number": 4.78, "oxygen_bond_angstrom": 2.649, "share_of_its_oxygens_on_Si": 0.32, "share_of_its_oxygens_on_Hf": 0.47}, "P": {"effective_coordination_number": 3.89, "oxygen_bond_angstrom": 1.544, "share_of_its_oxygens_on_Si": 0.0, "share_of_its_oxygens_on_Hf": 0.69}}, "Si_O_Si_bridges": 47, "oxygens_on_one_Si": 2, "O_O_bonds": 0}, "structure_from_the_learned_potentials": {"cell_angstrom": [10.5, 10.5, 30.0], "elements": "O O Si O O O O O O O Si O O O Si Si O O Si Si O O Si Si O O Si O Si Si O Si Si Si Si Si O Si Si O Si O Si O O O O O Si O O O O O O Si O O O O O O O Si O O Si O O O O O O Hf Hf Hf O O O Hf O O O O O Hf O O O Hf Hf Hf O O O Hf O O O O O Hf O O O O O O O Hf O O O O Hf O Hf O O Hf Hf O O O Hf O O O O O Hf O Hf Hf Hf Hf O Hf O O O Hf O Hf O P O O O O O O P P Ba O O O P O O Ba O Ba Ba O", "tags": "1010001011010010111101101000001110001111111110101111000010000010000101112211222121112211111212222121121221212212111112122111222222211112111222211111111111111111111111", "positions_angstrom": [[8.617, 8.941, 9.996], [10.096, 2.97, 6.074], [1.11, 9.308, 11.095], [10.276, 7.886, 8.197], [8.275, 9.634, 7.554], [0.673, 5.413, 7.316], [8.248, 4.941, 10.358], [6.567, 9.819, 5.409], [1.265, 6.063, 9.65], [3.236, 0.538, 17.12], [7.968, 6.648, 6.423], [6.386, 6.43, 13.434], [10.433, 0.871, 7.619], [6.603, 4.826, 8.415], [6.495, 7.379, 12.176], [10.237, 1.318, 6.064], [4.025, 3.65, 12.859], [9.811, 4.781, 13.451], [7.929, 1.833, 11.928], [1.891, 6.475, 11.06], [8.426, 7.992, 5.567], [2.735, 3.693, 10.609], [5.169, 3.017, 11.826], [3.906, 7.888, 7.973], [3.412, 6.96, 11.049], [9.047, 0.356, 5.44], [1.273, 0.52, 8.45], [5.052, 3.951, 6.594], [8.095, 9.594, 5.941], [8.754, 8.41, 8.506], [5.679, 4.149, 10.793], [3.968, 8.493, 10.99], [3.338, 2.359, 9.882], [2.573, 0.771, 5.91], [4.541, 2.48, 7.044], [5.128, 10.182, 6.074], [2.707, 9.488, 11.461], [10.285, 3.501, 12.665], [8.672, 9.414, 11.538], [7.964, 8.208, 12.347], [6.684, 5.191, 10.032], [5.3, 8.548, 11.903], [2.524, 3.887, 12.216], [1.911, 5.418, 12.306], [0.913, 7.708, 11.499], [2.347, 10.496, 7.346], [6.521, 2.451, 12.555], [4.578, 6.407, 7.824], [9.141, 3.651, 10.01], [10.381, 3.656, 11.031], [6.424, 6.654, 10.665], [8.215, 2.356, 10.413], [7.896, 7.128, 7.992], [5.435, 1.147, 6.756], [3.135, 2.264, 6.248], [9.962, 4.317, 7.036], [4.352, 1.814, 11.06], [4.354, 2.448, 8.651], [2.32, 7.533, 7.734], [6.473, 6.124, 6.066], [8.878, 5.3, 6.313], [1.109, 0.936, 5.229], [4.162, 8.675, 9.384], [0.96, 6.769, 8.21], [9.624, 3.639, 8.483], [4.681, 8.892, 6.96], [5.628, 5.337, 7.217], [1.983, 1.643, 9.371], [3.78, 10.468, 5.15], [10.254, 9.801, 11.904], [1.363, 3.04, 12.974], [0.937, 9.859, 9.575], [5.72, 5.673, 22.839], [6.975, 2.171, 24.42], [6.012, 2.019, 20.724], [3.176, 0.501, 19.229], [8.443, 5.675, 23.026], [5.721, 2.172, 22.838], [5.683, 0.422, 24.795], [2.62, 7.686, 18.237], [5.681, 7.428, 24.795], [1.79, 4.537, 20.629], [5.041, 1.593, 18.822], [7.217, 3.674, 20.79], [0.428, 3.924, 24.787], [9.559, 7.424, 23.313], [1.769, 0.546, 20.801], [7.04, 7.731, 21.298], [7.905, 5.391, 17.693], [0.034, 9.223, 17.404], [8.252, 9.25, 20.634], [6.977, 9.17, 24.42], [4.048, 9.021, 19.144], [3.195, 2.174, 23.035], [5.724, 9.169, 22.837], [9.558, 3.924, 23.312], [0.429, 0.423, 24.788], [3.211, 5.806, 18.424], [8.445, 9.173, 23.027], [2.478, 2.382, 19.215], [6.987, 0.319, 21.054], [4.307, 7.426, 23.325], [1.639, 7.321, 20.142], [8.125, 7.422, 24.843], [2.87, 3.924, 24.847], [4.285, 7.334, 21.257], [5.682, 3.926, 24.796], [7.26, 2.218, 18.848], [8.122, 3.924, 24.839], [1.72, 9.172, 24.42], [9.913, 3.841, 21.018], [0.428, 7.424, 24.788], [5.526, 5.727, 19.589], [0.88, 2.547, 16.656], [8.585, 3.853, 19.196], [5.835, 3.002, 16.85], [1.078, 2.568, 20.634], [0.471, 5.668, 22.831], [9.661, 5.652, 15.95], [1.721, 5.671, 24.419], [6.977, 5.674, 24.42], [9.808, 7.663, 21.277], [4.43, 0.424, 21.063], [6.791, 9.071, 19.226], [9.558, 0.424, 23.314], [3.193, 9.176, 23.035], [2.869, 0.424, 24.85], [3.194, 5.675, 23.033], [0.468, 2.172, 22.833], [8.124, 0.422, 24.842], [4.309, 0.424, 23.326], [9.701, 0.128, 21.253], [6.798, 5.757, 21.002], [0.722, 9.298, 20.675], [5.382, 9.033, 20.662], [4.31, 3.926, 23.323], [8.584, 5.717, 20.163], [3.66, 5.527, 20.389], [4.472, 3.846, 21.218], [0.47, 9.169, 22.833], [8.441, 2.173, 23.026], [1.722, 2.173, 24.419], [2.867, 7.424, 24.848], [0.139, 5.873, 20.552], [9.737, 9.127, 19.251], [2.942, 9.988, 15.975], [3.5, 8.597, 16.551], [10.256, 5.579, 18.422], [1.601, 9.604, 18.703], [8.979, 7.665, 17.216], [9.794, 0.65, 17.213], [7.813, 0.24, 11.867], [10.139, 2.137, 17.374], [6.211, 1.822, 17.724], [3.173, 3.431, 16.982], [8.943, 3.057, 17.11], [3.625, 10.326, 14.709], [9.128, 2.328, 12.921], [9.232, 6.115, 17.332], [1.07, 7.531, 17.058], [6.565, 0.573, 16.987], [7.562, 4.373, 14.916], [10.245, 2.426, 18.988], [6.199, 8.584, 16.908], [0.418, 6.916, 14.262], [1.386, 9.831, 15.884]]}, "structure_after_r2SCAN": {"cell_angstrom": [10.5, 10.5, 30.0], "elements": "O O Si O O O O O O O Si O O O Si Si O O Si Si O O Si Si O O Si O Si Si O Si Si Si Si Si O Si Si O Si O Si O O O O O Si O O O O O O Si O O O O O O O Si O O Si O O O O O O Hf Hf Hf O O O Hf O O O O O Hf O O O Hf Hf Hf O O O Hf O O O O O Hf O O O O O O O Hf O O O O Hf O Hf O O Hf Hf O O O Hf O O O O O Hf O Hf Hf Hf Hf O Hf O O O Hf O Hf O P O O O O O O P P Ba O O O P O O Ba O Ba Ba O", "tags": "1010001011010010111101101000001110001111111110101111000010000010000101112211222121112211111212222121121221212212111112122111222222211112111222211111111111111111111111", "positions_angstrom": [[8.536, 8.915, 9.987], [10.096, 2.97, 6.074], [1.051, 9.34, 11.146], [10.276, 7.886, 8.197], [8.275, 9.634, 7.554], [0.673, 5.413, 7.316], [8.258, 4.974, 10.358], [6.567, 9.819, 5.409], [1.252, 6.092, 9.666], [1.335, 0.655, 16.527], [7.968, 6.648, 6.423], [6.053, 6.495, 13.241], [10.433, 0.871, 7.619], [6.603, 4.826, 8.415], [6.351, 7.449, 12.049], [10.237, 1.318, 6.064], [4.062, 3.644, 12.773], [10.116, 4.623, 13.699], [7.956, 1.841, 11.928], [1.858, 6.507, 11.097], [8.426, 7.992, 5.567], [2.776, 3.697, 10.551], [5.201, 2.992, 11.736], [3.906, 7.888, 7.973], [3.366, 7.038, 11.055], [9.047, 0.356, 5.44], [1.273, 0.52, 8.45], [5.052, 3.951, 6.594], [8.095, 9.594, 5.941], [8.754, 8.41, 8.506], [5.703, 4.158, 10.753], [3.89, 8.573, 10.947], [3.334, 2.339, 9.865], [2.573, 0.771, 5.91], [4.541, 2.48, 7.044], [5.128, 10.182, 6.074], [2.661, 9.56, 11.432], [10.367, 3.411, 12.735], [8.589, 9.431, 11.51], [7.858, 8.21, 12.322], [6.695, 5.216, 10.01], [5.261, 8.685, 11.79], [2.54, 3.879, 12.153], [1.931, 5.386, 12.261], [0.87, 7.735, 11.524], [2.347, 10.496, 7.346], [6.53, 2.463, 12.523], [4.578, 6.407, 7.824], [9.167, 3.675, 10.033], [10.374, 3.703, 11.094], [6.393, 6.704, 10.558], [8.239, 2.379, 10.414], [7.896, 7.128, 7.992], [5.435, 1.147, 6.756], [3.135, 2.264, 6.248], [9.962, 4.317, 7.036], [4.371, 1.78, 11.018], [4.354, 2.448, 8.651], [2.32, 7.533, 7.734], [6.473, 6.124, 6.066], [8.878, 5.3, 6.313], [1.109, 0.936, 5.229], [4.124, 8.718, 9.35], [0.96, 6.769, 8.21], [9.624, 3.639, 8.483], [4.681, 8.892, 6.96], [5.628, 5.337, 7.217], [1.976, 1.65, 9.356], [3.78, 10.468, 5.15], [10.146, 9.806, 11.868], [1.468, 2.919, 12.902], [0.9, 9.889, 9.595], [3.776, 5.856, 22.339], [5.03, 2.354, 23.92], [4.048, 2.232, 20.233], [1.218, 0.712, 18.7], [6.499, 5.859, 22.526], [3.776, 2.355, 22.338], [3.738, 0.606, 24.295], [0.749, 7.893, 17.822], [3.737, 7.611, 24.295], [-0.113, 4.734, 20.139], [3.063, 1.769, 18.316], [5.334, 3.851, 20.364], [-1.516, 4.107, 24.287], [7.615, 7.607, 22.814], [-0.167, 0.749, 20.296], [5.097, 7.931, 20.785], [6.13, 5.515, 17.185], [-1.896, 9.341, 16.916], [6.327, 9.433, 20.118], [5.033, 9.353, 23.92], [2.165, 9.258, 18.602], [1.251, 2.358, 22.535], [3.779, 9.352, 22.337], [7.613, 4.107, 22.812], [-1.516, 0.606, 24.288], [1.313, 6.007, 17.953], [6.5, 9.356, 22.527], [0.516, 2.582, 18.666], [5.014, 0.497, 20.521], [2.363, 7.61, 22.825], [-0.288, 7.542, 19.672], [6.18, 7.605, 24.344], [0.925, 4.107, 24.347], [2.356, 7.528, 20.732], [3.737, 4.109, 24.296], [5.235, 2.516, 18.35], [6.178, 4.107, 24.339], [-0.224, 9.356, 23.92], [8.01, 4.026, 20.506], [-1.517, 7.607, 24.288], [3.652, 5.826, 19.127], [-1.071, 2.471, 16.221], [6.683, 4.015, 18.754], [3.783, 3.318, 16.396], [-0.828, 2.757, 20.131], [-1.473, 5.851, 22.331], [7.964, 5.771, 15.482], [-0.223, 5.855, 23.919], [5.032, 5.857, 23.92], [7.869, 7.843, 20.784], [2.468, 0.622, 20.558], [4.876, 9.262, 18.701], [7.614, 0.608, 22.814], [1.248, 9.359, 22.535], [0.924, 0.608, 24.35], [1.249, 5.858, 22.533], [-1.477, 2.355, 22.333], [6.18, 0.606, 24.342], [2.365, 0.608, 22.826], [7.758, 0.303, 20.756], [4.922, 5.951, 20.534], [-1.204, 9.496, 20.191], [3.458, 9.251, 20.152], [2.365, 4.109, 22.823], [6.684, 5.901, 19.648], [1.783, 5.683, 19.89], [2.543, 3.962, 20.712], [-1.474, 9.352, 22.333], [6.497, 2.356, 22.526], [-0.222, 2.356, 23.919], [0.923, 7.607, 24.348], [-1.759, 6.065, 20.07], [7.826, 9.28, 18.763], [0.999, 10.095, 15.436], [1.548, 8.694, 16.008], [8.435, 5.71, 17.964], [-0.326, 9.804, 18.205], [7.133, 7.775, 16.715], [7.73, 0.713, 16.754], [7.734, 0.255, 11.83], [8.178, 2.164, 16.953], [4.189, 2.115, 17.227], [1.057, 3.699, 16.335], [7.042, 3.149, 16.671], [1.624, 10.334, 14.117], [9.2, 2.246, 12.879], [7.462, 6.243, 16.827], [-0.805, 7.662, 16.672], [4.618, 0.933, 16.416], [5.804, 4.402, 14.743], [8.277, 2.479, 18.549], [4.292, 8.977, 16.37], [-0.805, 7.082, 14.081], [-0.562, 9.925, 15.369]]}, "run_times": ["melt and quench of 2 cells with the learned potential PET-MAD, 64 runs (166 atoms): 2,567 to 7,205 s each on 4 vCPUs (AMD EPYC, Intel Xeon).", "r²SCAN relaxation, 128 runs (166 atoms): 124 to 1,775 s each on 16 vCPUs (AMD EPYC, Intel Xeon).", "HSE06 single point, 4 runs (166 atoms): 391 to 830 s each on 16 vCPUs (AMD EPYC)."]}